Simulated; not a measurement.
{"formula": "Sc2MgRh2", "space_group": "Immm", "property": "plasma frequency and Fermi velocity", "method": {"name": "r²SCAN", "program": "The DFT code and BoltzTraP2 26.3.1", "known_error": "In our tests on 28 metals, its plasma frequencies missed the measured ones by 13% in the median and were mostly too high, most of all in the magnets Fe and FeSn, at 1.7 and 2.6 times the measured."}, "notes": ["BoltzTraP2 interpolated the bands from 911 irreducible k-points. The sums over the Fermi surface are at 300 K, without spin–orbit coupling. The plasma frequency is Drude's, unscreened. All electrons are taken to have one mean free path λ, which isn't calculated. Correlations that make electrons heavier are left out."], "values": {"plasma_frequency_eV": 4.26, "rms_fermi_velocity_1e5_m_per_s": 4.65, "resistivity_times_mean_free_path_1e-16_ohm_m2": 13.4, "lowest_plasma_frequency_eV": 3.8, "highest_plasma_frequency_eV": 4.84, "resistivity_times_mean_free_path_along_best_axis_1e-16_ohm_m2": 10.5, "resistivity_times_mean_free_path_along_worst_axis_1e-16_ohm_m2": 17.3}, "structure": {"cell": {"a": 4.19, "b": 5.748, "c": 7.512}, "sites": [["Sc", "4i", 0, 0, 0.297], ["Mg", "2b", 0, 0.5, 0.5], ["Rh", "4g", 0, 0.2707, 0]], "relaxed_in": "r²SCAN", "starting_structure": "a calculated one from the Alexandria database"}, "ground_state": {"method": "r²SCAN", "program": "dft", "energy_above_hull_meV_per_atom": 119, "magnetic_order": "none"}, "notes_on_the_results": {"notes": ["The plasma frequency is 4.84 eV along a, 4.07 along c and 3.80 along b, with a root mean square of 4.26. On their own k-mesh, these sums have 0.58 states per eV and atom at the Fermi level.", "The resistivity times λ is 10.5 × 10⁻¹⁶ Ω m² along a, 14.3 along c and 17.3 along b, with a harmonic mean of 13.4."]}, "run_times": {"this_property": ["r²SCAN single point with band energies, 4 runs (5 atoms, 576 k-points): from 23 s (bands at 356 k-points) to 48 s (bands at 320 k-points) on 4 vCPUs (Intel Xeon), summing to 2.1 min.", "r²SCAN single point with band energies (5 atoms, 576 k-points, bands at 911 k-points): 6 s on 16 vCPUs (AMD EPYC).", "BoltzTraP2, band interpolation and Boltzmann transport, 3 runs (5 atoms, 4 bands): from 5 s (136 irreducible k-points) to 7 s (911 irreducible k-points) on 4 vCPUs (AMD EPYC), summing to 17 s.", "Together these used 11 vCPU-minutes."]}}